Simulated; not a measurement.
{"formula": "ScVSi", "space_group": "P4/nmm", "property": "electric field gradients and quadrupole couplings", "method": {"name": "r²SCAN", "program": "dft", "known_error": "In our tests on 74 crystals, none a known magnet or with a U, 83 quadrupole couplings lay typically 10% from the measured ones, but small ones can be far off, and in four salts with nearly degenerate d orbitals Fe's Mössbauer splittings were mostly 1.6 to 3 times too large."}, "notes": ["The gradients are for atoms at rest. Vzz is the tensor's principal value of largest size. A coupling is the size of eQVzz/h, for the isotope's tabulated quadrupole moment Q (Stone, IAEA, INDC(NDS)-0833, 2021).", "The gradients are those of the magnetic state, whose order, uneven filling of the orbitals or slight distortion can give a site a gradient or an asymmetry that the structure's symmetry forbids. Where it makes a site's atoms differ, the largest is given. An NQR line leaves out the hyperfine field of that order, which would split it."], "caution": "Some of these results are doubtful; see the notes after them.", "values": {"sites": {"Sc": {"Vzz_1e21_V_per_m2": -1.79, "asymmetry": 0.0, "isotope": "45Sc", "quadrupole_coupling_size_MHz": 9.5, "highest_NQR_line_MHz": 2.04}, "V": {"Vzz_1e21_V_per_m2": 0.74, "asymmetry": 0.0, "Vzz_axis": "along c", "isotope": "51V", "quadrupole_coupling_size_MHz": 0.933, "highest_NQR_line_MHz": 0.2}, "Si": {"Vzz_1e21_V_per_m2": -0.48, "asymmetry": 0.0}}}, "structure": {"origin_choice": 2, "cell": {"a": 3.722, "c": 7.175}, "sites": [["Sc", "2c", 0.25, 0.25, 0.3506], ["V", "2a", 0.75, 0.25, 0], ["Si", "2c", 0.25, 0.25, 0.7588]], "relaxed_in": "r²SCAN", "starting_structure": "a calculated one from the Alexandria database"}, "ground_state": {"method": "r²SCAN", "program": "dft", "energy_above_hull_meV_per_atom": 2, "magnetic_order": "ferromagnetic", "kind_of_order_is_decided_in_this_method": false}, "notes_on_the_results": {"notes": ["By Löwdin's projections, V's d orbitals hold 4.01 electrons, and dxy + dx²−y² − (dxz + dyz)/2 − dz² is +0.10, with z along the axis of Vzz. These counts move charge from anions to cations, so they compare only between sites with like neighbours, and to about 0.03 electron. A positive imbalance makes Vzz more positive, but uneven p orbitals, which aren't counted, often outweigh it.", "At Sc and Si, a coarser mesh of k-points may change the gradient by up to a quarter, or by 0.04 × 10²¹ V/m² where it is small.", "The remaining notes are on the crystal's structure and ground state.", "The magnetic order is undecided, since the lowest states are too close to rank with confidence. DFT often gives a metal weak moments that the real one lacks, so this one's may not be real."]}, "run_times": {"this_property": ["r²SCAN single point with electric field gradients, 2 runs (6 atoms, spin-polarised): 16 s (1,728 k-points) and 32 s (3,872 k-points) on 16 vCPUs (AMD EPYC).", "r²SCAN single point (6 atoms, 968 k-points, spin-polarised): 37 s on 4 vCPUs (AMD EPYC).", "Together these used 15 vCPU-minutes."]}}